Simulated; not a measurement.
{"formula": "Ti4Ta2C3Sb3", "space_group": "C2/c", "property": "plasma frequency and Fermi velocity", "method": {"name": "r²SCAN", "program": "The DFT code and BoltzTraP2 26.3.1", "known_error": "In our tests on 28 metals, its plasma frequencies missed the measured ones by 13% in the median and were mostly too high, most of all in the magnets Fe and FeSn, at 1.7 and 2.6 times the measured."}, "notes": ["BoltzTraP2 interpolated the bands from 3427 irreducible k-points. The sums over the Fermi surface are at 300 K, without spin–orbit coupling. The plasma frequency is Drude's, unscreened. All electrons are taken to have one mean free path λ, which isn't calculated. Correlations that make electrons heavier are left out."], "structure": {"cell": {"a": 9.91, "b": 5.724, "c": 13.292, "beta": 104.4}, "sites": [["Ti", "8f", 0.1111, 0.0792, 0.0836], ["Ti", "8f", 0.2201, 0.0856, 0.4165], ["Ta", "8f", 0.0578, 0.4148, 0.9178], ["C", "4c", 0.25, 0.25, 0], ["C", "8f", 0.084, 0.2483, 0.5], ["Sb", "4e", 0, 0.9216, 0.25], ["Sb", "8f", 0.169, 0.4144, 0.2497]], "relaxed_in": "r²SCAN", "starting_structure": "a calculated one from the Open Quantum Materials Database"}, "values": {"plasma_frequency_eV": 3.57, "rms_fermi_velocity_1e5_m_per_s": 3.76, "resistivity_times_mean_free_path_1e-16_ohm_m2": 16.0, "lowest_plasma_frequency_eV": 3.19, "highest_plasma_frequency_eV": 3.78, "resistivity_times_mean_free_path_along_best_axis_1e-16_ohm_m2": 14.3, "resistivity_times_mean_free_path_along_worst_axis_1e-16_ohm_m2": 20.0}, "ground_state": {"method": "r²SCAN", "program": "dft", "energy_above_hull_meV_per_atom": 62, "magnetic_order": "none"}, "notes_on_the_results": {"notes": ["The plasma frequency is 3.78 eV at 3° from a, 3.70 along b and 3.19 at 3° from the normal to the ab plane, with a root mean square of 3.57. On their own k-mesh, these sums have 0.53 states per eV and atom at the Fermi level.", "The resistivity times λ is 14.3 × 10⁻¹⁶ Ω m² at 2° from a, 14.8 along b and 20.0 at 2° from the normal to the ab plane, with a harmonic mean of 16.0."]}, "run_times": {"this_property": ["r²SCAN single point with band energies, 13 runs (24 atoms, 144 k-points): from 28 s (bands at 57 k-points) to 3.2 min (bands at 857 k-points) on 16 vCPUs (Intel Xeon), summing to 24 min.", "BoltzTraP2, band interpolation and Boltzmann transport, 4 runs (24 atoms): from 4 s (11 bands, 57 irreducible k-points) to 9 s (13 bands, 1,248 irreducible k-points) on 4 vCPUs (AMD EPYC), summing to 23 s.", "BoltzTraP2, band interpolation and Boltzmann transport (24 atoms, 13 bands, 3,427 irreducible k-points): 40 s on 32 vCPUs (AMD EPYC).", "Together these used 6.7 vCPU-hours."]}}